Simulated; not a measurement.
{"formula": "MgRuSn2", "space_group": "Cmcm", "property": "magnetic ground state among collinear orders", "method": {"name": "r²SCAN", "program": "dft", "known_error": "On metals with no moment on V to Ni or in an f shell in our tests, it told rightly whether a magnet has a net moment or is an antiferromagnet in 4 of 7, gave moments to 7 of 18 that have no magnetic order, and made weak magnets' moments several times too large. Its competing phases and elements may have used one too. Put on one zero, their energies agreed within 0.13 meV per atom in nine of ten, but about one magnetic run in fifty ended in another state."}, "notes": ["The moments are spins alone, and a site's is that within a sphere whose radius is about 0.4 of its atom's shortest bond.", "The values with spin–orbit coupling rest on a further run, with no atom moved and the spins started along c. All the others leave it out."], "caution": "Some of these results are doubtful; see the notes after them.", "structure": {"cell": {"a": 3.583, "b": 10.439, "c": 8.488}, "sites": [["Mg", "4c", 0, 0.0563, 0.25], ["Ru", "4c", 0, 0.7728, 0.25], ["Sn", "8f", 0, 0.3628, 0.0382]], "relaxed_in": "r²SCAN", "starting_structure": "a calculated one from the Alexandria database"}, "values": {"magnetic_order": "antiferromagnetic", "kind_of_order_is_decided_in_this_method": true, "net_moment_μB_per_formula_unit": 0.0, "site_moments_μB": {"Ru": [0.25, -0.25]}, "with_spin_orbit": {"sizes_of_spin_moments_μB": {"Ru": 0.22}}, "without_it_on_the_same_k_points": {"sizes_of_spin_moments_μB": {"Ru": 0.23}}, "list_of_orders": [{"order": "the ground state's order (spins opposed in all of the Ru–Ru pairs at 4.62 Å and all at 5.51 Å)", "energy_meV_per_magnetic_atom": -3.5}, {"order": "spins opposed in half of the Ru–Ru pairs at 4.62 Å and all at 5.51 Å", "energy_meV_per_magnetic_atom": -3.1}, {"order": "spins opposed in half of the Ru–Ru pairs at 4.62 Å and none at 5.51 Å", "energy_meV_per_magnetic_atom": -2.4}, {"order": "spins opposed in all of the Ru–Ru pairs at 4.62 Å and none at 5.51 Å", "energy_meV_per_magnetic_atom": -2.0}, {"order": "no moments", "energy_meV_per_magnetic_atom": 0}]}, "ground_state": {"method": "r²SCAN", "program": "dft", "energy_above_hull_meV_per_atom": 16}, "notes_on_the_results": {"notes": ["By their coarse meshes of k-points, the list's energies can be several meV off.", "Spins are parallel out to 3.58 Å, and opposed in all of the Ru–Ru pairs at 4.63 Å and in all at 5.52 Å. The spins form alternating (011) layers, 3.3 Å apart. Only some starts reach its moments, and DFT often gives such a metal moments that the real one lacks, so this one's may not be real.", "This is the lowest state found from ten collinear starts. The list's distances and energies, per Ru, are from rougher runs with fewer k-points, on the structure relaxed from parallel spins. With the two compared states relaxed and with the full k-points, this state lies 7.7 meV per Ru below the state without moments. The list leaves out further states, from +1.9 up."]}}